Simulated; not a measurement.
{"formula": "Sr8Ca3", "space_group": "C2/m", "property": "magnetic ground state among collinear orders", "method": {"name": "r²SCAN", "program": "dft", "known_error": "On metals with no moment on V to Ni or in an f shell in our tests, it told rightly whether a magnet has a net moment or is an antiferromagnet in 4 of 7, gave moments to 7 of 18 that have no magnetic order, and made weak magnets' moments several times too large. Its competing phases and elements may have used any of our builds. Put on one zero, their energies agreed within 0.13 meV per atom in nine of ten, but about one magnetic run in fifty ended in another state."}, "notes": ["The moments are spins alone, and a site's is that within a sphere whose radius is about 0.4 of its atom's shortest bond.", "A label such as Sr1 counts that element's sites, in the structure's order."], "caution": "Some of these results are doubtful; see the notes after them.", "values": {"magnetic_order": "ferromagnetic", "kind_of_order_is_decided_in_this_method": false, "net_moment_μB_per_formula_unit": 1.86, "magnetisation_T": 0.037, "site_moments_μB": {"Sr1": 0.07, "Sr2": 0.07, "Sr3": 0.06, "Sr4": 0.07, "Ca1": 0.06, "Ca2": 0.06}, "spin_polarisation_at_fermi_level_percent": -23, "list_of_orders": [{"order": "parallel spins", "energy_meV_per_magnetic_atom": 0}, {"order": "no moments", "energy_meV_per_magnetic_atom": 2.5}]}, "structure": {"cell": {"a": 13.349, "b": 5.924, "c": 15.234, "beta": 105.23}, "sites": [["Sr", "4i", 0.1814, 0, 0.2735], ["Sr", "4i", 0.2732, 0, 0.9089], ["Sr", "4i", 0.366, 0, 0.5448], ["Sr", "4i", 0.4539, 0, 0.1828], ["Ca", "2a", 0, 0, 0], ["Ca", "4i", 0.0907, 0, 0.6333]], "relaxed_in": "r²SCAN", "starting_structure": "a calculated one from the Alexandria database"}, "ground_state": {"method": "r²SCAN", "program": "dft", "energy_above_hull_meV_per_atom": 24}, "notes_on_the_results": {"notes": ["By their coarse meshes of k-points, the list's energies can be several meV off.", "The polarisation is averaged over about 0.1 eV, and is negative since it favours the minority spin.", "The magnetic order is undecided, since the lowest states are too close to rank with confidence. One of them has no moments, and the values are for another. DFT often gives a metal weak moments that the real one lacks, so this one's may not be real.", "No state is clearly lower than this one, of those found from ten collinear starts. The list's distances and energies, per Sr or Ca atom, are from rougher runs with fewer k-points, on the structure relaxed from parallel spins. With the two compared states relaxed and with the full k-points, the best other state lies 3.0 meV per Sr or Ca atom higher. One rougher run, whose opposed spins are slight within the atomic spheres, ended 0.7 meV per Sr or Ca atom above parallel spins, and isn't counted among the other states."]}}